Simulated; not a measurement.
{"formula": "Fe3Ir5", "space_group": "Cmmm", "property": "orbital make-up of the electronic states", "method": {"name": "r²SCAN, with Löwdin's projections of the states", "program": "our DFT code", "known_error": "In our tests on 61 crystals, our DFT code and VASP agreed within 0.05 eV on a centre and 1 point on a share nine times in ten, but another choice of orbitals often changes a share by 10 to 60% of itself, and typically moves a centre by 0.1 eV, or by 0.3 for an early metal's d and 0.7 for a metal's p."}, "notes": ["Our DFT code projects the states on free atoms' orbitals, made orthogonal by Löwdin's method, and our own script averages over energy, so counts and shares are approximate.", "A shell's centre is the mean energy of the middle 80% of its filled states, over all its element's atoms, and its marks are the means around their 10% and 90% points. Its count includes its share of the bonds, so a formally empty shell has one too.", "Energies are from the Fermi level, and states are counted down to −12 eV. A shell may have gaps between its marks, so its centre is a mean and needn't be a level. Weight in a distant band can pull a mark far out, and the centre too.", "Densities of states are of both spins, and are converged to about 5%, except beside narrow peaks and in dips. Those at the Fermi level are averaged over about 0.1 eV, so beside a steep edge they take in its tail.", "The rest of the states lies in shells that aren't named, such as most elements' outer s, or in no orbital, as between the atoms. Most metals' empty p shells aren't projected on, so their neighbours' counts and shares take in part of that weight.", "These states are calculated without spin–orbit coupling, which would split Ir 5d.", "The remaining notes are on the crystal's structure and ground state.", "r²SCAN puts the magnetic metals Cr, Fe and Co too low in energy beside many of their compounds, so one that has been made can seem unstable, most of all where that element is among its competing phases.", "r²SCAN can give a metal moments that are too large, or that the real one lacks, and can choose the wrong order."], "structure": {"cell": {"a": 7.229, "b": 7.791, "c": 3.857}, "sites": [["Fe", "2a", 0, 0, 0], ["Fe", "4j", 0, 0.2617, 0.5], ["Ir", "2b", 0.5, 0, 0], ["Ir", "4e", 0.25, 0.25, 0], ["Ir", "4h", 0.2377, 0, 0.5]], "relaxed_in": "r²SCAN", "starting_structure": "a calculated one from the Alexandria database"}, "values": {"filled_shells": {"Fe 3d": {"electrons_per_atom": 6.5, "centre_eV": -3.56, "lower_mark_eV": -5.8, "upper_mark_eV": -1.0}, "Ir 5d": {"electrons_per_atom": 8.0, "centre_eV": -3.38, "lower_mark_eV": -6.1, "upper_mark_eV": -0.7}}, "states_at_the_fermi_level_per_eV_per_atom": 0.82, "mean_states_per_eV_per_atom_in_ranges_from_the_fermi_level": {"−1.5 to 0 eV": 1.06, "−0.3 to 0 eV": 0.99, "0 to 0.3 eV": 0.54, "0 to 1.5 eV": 0.9}, "shares_at_the_fermi_level_percent": {"Ir 5d": 67, "Fe 3d": 21, "the rest": 12}, "states_at_the_fermi_level_per_eV_per_atom_of_its_element": {"Fe 3d": 0.47, "Ir 5d": 0.88}}, "ground_state": {"method": "r²SCAN", "program": "our DFT code", "energy_above_hull_meV_per_atom": 42, "magnetic_order": "antiferromagnetic"}, "notes_on_the_results": {"notes": ["Within 1.5 eV of the Fermi level the density of states, per eV and atom and averaged over about 0.1 eV, is highest (1.84) at the upper end of that range. Within 1.5 eV of the Fermi level it is lowest (0.45) at +0.25 eV."]}, "run_times": {"this_property": ["Our DFT code, r²SCAN single point with density of states (16 atoms, 7×7×7 k-mesh, 13×13×13 k-mesh for the density of states, spin-polarised): 89 s on 16 vCPUs (AMD EPYC)."]}}